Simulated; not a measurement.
{"formula": "LaSnOTe2", "space_group": "P4/nmm", "property": "Mössbauer parameters", "of": {"nucleus": "119Sn"}, "method": {"name": "r²SCAN+rVV10", "program": "dft", "known_error": "In our tests its isomer shifts missed 27 measured ones by 0.12 mm/s on average, and its splittings were typically a quarter off, and too large for tin(II)."}, "notes": ["The parameters are for atoms at rest. Velocities are for the γ ray of 23.87 keV. The splitting has the sign of eQVzz, for the excited level's tabulated quadrupole moment Q of −132 mb (Stone, IAEA, INDC(NDS)-0833, 2021).", "The isomer shift is against CaSnO₃ or SnO₂, from the density at the nucleus by a straight line that is fitted to the measured shifts of 27 sites. How well it ranks similar crystals hasn't been tested.", "Spin–orbit coupling is left out, which can move the gradients at and beside Sn and Te. In our tests it moved some heavy elements' by next to nothing, and Bi's in Bi₂Se₃ by over half."], "values": {"sites": {"Sn": {"isomer_shift_mm_per_s": 2.54, "quadrupole_splitting_mm_per_s": 0.77, "Vzz_1e21_V_per_m2": -9.31, "asymmetry": 0, "Vzz_axis": "along c (towards a neighbouring Te)"}}}, "structure": {"origin_choice": 2, "cell": {"a": 4.152, "c": 16.263}, "sites": [["La", "2c", 0.25, 0.25, 0.0736], ["Sn", "2c", 0.25, 0.25, 0.6464], ["O", "2a", 0.75, 0.25, 0], ["Te", "2c", 0.25, 0.25, 0.4028], ["Te", "2c", 0.25, 0.25, 0.8154]], "relaxed_in": "r²SCAN+rVV10", "starting_structure": "a calculated one from the Alexandria database"}, "ground_state": {"method": "r²SCAN+rVV10", "program": "dft", "energy_above_hull_meV_per_atom": 41, "magnetic_order": "none"}, "notes_on_the_results": {"notes": ["By Löwdin's projections, Sn's valence shell holds 1.61 s and 2.15 p electrons, of which the p orbital along the axis of Vzz holds 0.75 electrons, and the two across it 0.70 each on average. These counts move charge from anions to cations, so they compare only between sites with like neighbours, and to about 0.03 electron. In our tests an imbalance of under 0.2 electron followed the gradient poorly. In a few test crystals an s electron was worth about +3.6 mm/s of shift, and a p electron −0.4.", "The remaining notes are on the crystal's structure and ground state.", "Spin–orbit coupling takes the ground state's density of states at the Fermi level from 0.19 to 0.23 per eV per atom."]}, "run_times": {"this_property": ["r²SCAN+rVV10 single point with electric field gradients, 2 runs (10 atoms): 15 s (676 k-points) and 20 s (1,452 k-points) on 16 vCPUs (AMD EPYC).", "r²SCAN+rVV10 single point (10 atoms, 324 k-points): 34 s on 4 vCPUs (AMD EPYC).", "Together these used 12 vCPU-minutes."]}}